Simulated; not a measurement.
{"formula": "Sr5(AsO4)3Cl", "space_group": "P6_3/m", "property": "relaxed structure and formation energy", "method": {"name": "r²SCAN", "program": "dft", "known_error": "On oxides and halides in our tests, it missed measured formation enthalpies by 0.07 eV per atom and volumes by 1% on average. Its competing phases and elements may have used any of our builds. Put on one zero, their energies agreed within 0.13 meV per atom in nine of ten, but about one magnetic run in fifty ended in another state."}, "notes": ["A learned potential took the relaxation's first steps, and DFT finished it. No distortion of lower symmetry was looked for, except any that an order of spins or orbitals brings, so the crystal may be unstable against one.", "The hull is built from a list of measured and predicted phases of these elements, in the same method. Most of those were relaxed by a learned potential and then loosely by DFT, which in a few left the potential's cell as it was.", "A label such as Sr1 counts that element's sites, in the structure's order.", "Our list of phases has no other structure of this formula, so none was compared.", "The gap in r²SCAN is typically 20 to 30% too narrow, by our tests."], "structure": {"cell": {"a": 10.23, "c": 7.267}, "sites": [["Sr", "4f", "1/3", "2/3", 0.0023], ["Sr", "6h", 0.2519, 0.0001, 0.25], ["As", "6h", 0.4078, 0.3745, 0.25], ["O", "6h", 0.1554, 0.6658, 0.25], ["O", "6h", 0.5285, 0.1279, 0.25], ["O", "12i", 0.0948, 0.3552, 0.5638], ["Cl", "2b", 0, 0, 0]], "relaxed_in": "r²SCAN", "before_relaxation": {"source": "a calculated one from the Materials Project", "space_group": "P6_3/m", "cell": {"a": 10.455, "c": 7.301}, "sites": [["Sr", "4f", "1/3", "2/3", 0.0024], ["Sr", "6h", 0.2566, 0.0097, 0.25], ["As", "6h", 0.408, 0.3771, 0.25], ["O", "6h", 0.1564, 0.6612, 0.25], ["O", "6h", 0.53, 0.1295, 0.25], ["O", "12i", 0.0913, 0.3533, 0.5621], ["Cl", "2b", 0, 0, 0]]}}, "values": {"formation_energy_eV_per_atom": -2.571, "energy_above_hull_meV_per_atom": 0, "cohesive_energy_eV_per_atom": 5.09, "band_gap_eV": 4.87, "gap_is_direct": false, "least_direct_gap_eV": 4.93, "density_g_per_cm3": 4.49, "volume_Å3_per_atom": 15.68, "magnetic_order": "none", "dimensions_of_bonding": 3, "is_polar": false, "nearest_neighbours_Å": {"As–O": 1.69, "Sr–O": 2.45, "Sr–Cl": 3.15}, "neighbours": {"Sr1": "9 O (3 at 2.56, 3 at 2.61 and 3 at 2.93 Å)", "Sr2": "6 O (5 at 2.45 to 2.69 and 1 at 3.05 Å) and 2 Cl at 3.15 Å", "As": "4 O (3 at 1.69 and 1 at 1.70 Å) [AsO₄ tetrahedron, angles 106 to 113°]", "O1": "1 As at 1.69 Å and 3 Sr (2 at 2.56 and 1 at 3.05 Å)", "O2": "1 As at 1.70 Å and 3 Sr (1 at 2.45 and 2 at 2.61 Å)", "O3": "1 As at 1.69 Å and 3 Sr (1 at 2.50, 1 at 2.69 and 1 at 2.93 Å)", "Cl": "6 Sr at 3.15 Å"}, "shortest_distances_of_other_pairs_Å": {"Sr–As": 3.33, "Sr–Sr": 3.6}, "lowest_mixture_of_other_formulas": [{"formula": "Sr3(AsO4)2", "space_group": "R-3m", "share_of_atoms": 0.619, "formation_energy_eV_per_atom": -2.519, "structure_is_from": "the Materials Project"}, {"formula": "Sr2(AsO4)Cl", "space_group": "Pbcm", "share_of_atoms": 0.381, "formation_energy_eV_per_atom": -2.621, "structure_is_by_analogy": true}], "energy_above_that_mixture_meV_per_atom": -14}, "measured": ["Measured: volume 15.61 Å³/atom (298 K, diffraction)."], "notes_on_the_results": {"notes": ["Through its 9 O, Sr1 shares faces with 2 Sr, edges with 6 Sr and 3 As, and corners with 3 As. Through its 6 O and 2 Cl, Sr2 shares edges with 10 Sr and 1 As, and corners with 2 Sr and 4 As. Through its 4 O, As shares edges with 3 Sr, and corners with 6 Sr.", "The formation energy is relative to fcc Sr (ferromagnetic in r²SCAN, unlike the real metal; the moments lower that metal by about 8 meV per Sr atom), black As (not its usual form), O₂ molecules and Cl₂ molecules.", "The relaxed crystal is itself among the listed phases, one from the Materials Project, and the Materials Project or the COD lists a sample in its space group.", "No moments survive from a start with parallel spins.", "The band gap is indirect, from M to Γ. The least direct gap lies at Γ."]}, "run_times": {"relaxation_and_ground_state": ["The learned potential PET-MAD, first guess at the structure, which DFT may not use (42 atoms): 12 s on 4 vCPUs (AMD EPYC).", "r²SCAN single point, 2 runs (42 atoms): 14 s (80 k-points) and 22 s (36 k-points, spin-polarised) on 16 vCPUs (AMD EPYC).", "r²SCAN relaxation (42 atoms, 36 k-points, 4 steps): 17 s on 16 vCPUs (AMD EPYC).", "r²SCAN single point with band energies, 2 runs (42 atoms, 36 k-points): 14 s (bands at 10 k-points) and 23 s (bands at 28 k-points) on 16 vCPUs (AMD EPYC).", "Together these used 25 vCPU-minutes."]}}